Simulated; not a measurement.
{"formula": "SnTa2O6", "space_group": "C2/m", "property": "dielectric response", "method": {"name": "r²SCAN perturbation theory, at 0 K", "program": "dft"}, "notes": ["The indices and the reflectance, at normal incidence, hold well below the gap and above the vibrations, and the polarisability is by Clausius and Mossotti's relation. A single permittivity is a mean over directions, and the single index and the reflectance follow from the mean electronic permittivity. The principal indices are listed lowest first, and the birefringence is their spread.", "Tensors have x along a and y in the plane of a and b, and a Born tensor is that of the atom at its site's listed position, with a row for each direction of the field. An element's sites are numbered in the structure's order.", "The listed frequencies are harmonic, at Γ and transverse, with each degenerate set given once, and a negative one is imaginary. Stability away from Γ wasn't calculated.", "The values leave out spin–orbit coupling.", "The remaining notes are on the crystal's structure and ground state.", "The gap in r²SCAN is typically 20 to 30% too narrow, by our tests."], "caution": "Some of these results are doubtful; see the notes after them.", "structure": {"cell": {"a": 9.992, "b": 3.847, "c": 7.475, "beta": 114.89}, "sites": [["Sn", "2a", 0, 0, 0], ["Ta", "4i", 0.1765, 0, 0.6187], ["O", "4i", 0.0126, 0, 0.6768], ["O", "4i", 0.3002, 0, 0.4361], ["O", "4i", 0.3273, 0, 0.8654]], "relaxed_in": "r²SCAN", "starting_structure": "a calculated one from the Open Quantum Materials Database"}, "values": {"static_permittivity": null, "electronic_permittivity": 4.89, "ionic_permittivity": null, "refractive_index": 2.21, "principal_refractive_indices": [2.142, 2.148, 2.338], "birefringence": 0.196, "reflectance_below_the_gap": 0.142, "electronic_polarisability_Å3_per_formula_unit": 17.6, "static_permittivity_tensor": null, "electronic_permittivity_tensor": [[5.02, 0, 0.44], [0, 4.61, 0], [0.44, 0, 5.03]], "born_charges_e": [{"site": "Sn", "mean": 3.83, "tensor": [[3.13, 0, -0.59], [0, 4.07, 0], [0.28, 0, 4.3]]}, {"site": "Ta", "mean": 6.04, "tensor": [[6.5, 0, 1.67], [0, 5.99, 0], [0.56, 0, 5.64]]}, {"site": "O1", "mean": -2.66, "tensor": [[-4.11, 0, 0.37], [0, -0.89, 0], [0.26, 0, -2.98]]}, {"site": "O2", "mean": -2.68, "tensor": [[-1.82, 0, 0.38], [0, -4.67, 0], [0.75, 0, -1.54]]}, {"site": "O3", "mean": -2.62, "tensor": [[-2.13, 0, -2.12], [0, -2.47, 0], [-1.71, 0, -3.27]]}], "infrared_active_frequencies_cm-1": [-102, -42, 92, 147, 160, 257, 283, 360, 448, 529, 614, 779], "permittivity_that_each_adds": null, "other_optical_frequencies_cm-1": [114, 133, 182, 190, 257, 282, 287, 473, 502, 690, 708, 820], "highest_polar_longitudinal_frequency_cm-1": 842}, "measured": ["Measured on Sn(TaO3)2 (C2/c): refractive index 2.418 (at 589 nm, middle principal value).", "Measured on Sn(TaO3)2 (C2/c): refractive index 2.388 (at 589 nm, least principal value)."], "ground_state": {"method": "r²SCAN", "program": "dft", "energy_above_hull_meV_per_atom": 108, "magnetic_order": "none"}, "notes_on_the_results": {"notes": ["The static permittivity is too unsure to count as a result. A vibration at Γ is imaginary, at 102i cm⁻¹, so in r²SCAN the crystal would distort, unless zero-point motion or heat holds it. The ions' response holds only at a minimum. Moving the atoms along the vibration at 102i cm⁻¹ would lower the space group to C2. From the electrons and the real vibrations alone, the static permittivity would be 20.7 along b, and from 9.47 to 30.7 in the plane of a and c, with a mean of 20.3. That leaves out a polar vibration that came out imaginary or at zero, so a real crystal's value may be far higher for a field along that vibration's dipole.", "The lowest optical vibration's kinetic energy is 66% Sn and 27% O, and the highest one's 95% O.", "By site, the lowest vibration's kinetic energy is 66% Sn and 25% O3.", "The structure's symmetry forbids piezoelectricity.", "The remaining notes are on the crystal's structure and ground state.", "The crystal lies 108 meV per atom above another structure of this formula, one from the Materials Project in space group C2/c."], "on_the_method": {"known_error": "In our tests against measurements, in r²SCAN, electronic permittivities under 5, in transition metals' compounds, were typically 10% off (4 crystals)."}}, "run_times": {"this_property": ["r²SCAN DFPT Γ-point phonons, permittivity and Born charges with their ground state (9 atoms, 120 k-points, further k-points of its own for the field's response): 18 s on 16 vCPUs (AMD EPYC)."]}}